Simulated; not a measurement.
{"formula": "Sc4NiAl3", "space_group": "P4/mmm", "property": "orbital make-up of the electronic states", "method": {"name": "r²SCAN, with Löwdin's projections of the states", "program": "our DFT code", "known_error": "In our tests on 61 crystals, our DFT code and VASP agreed within 0.05 eV on a centre and 1 point on a share nine times in ten, but another choice of orbitals often changes a share by 10 to 60% of itself, and typically moves a centre by 0.1 eV, or by 0.3 for an early metal's d and 0.7 for a metal's p."}, "notes": ["Our DFT code projects the states on free atoms' orbitals, made orthogonal by Löwdin's method, and our own script averages over energy, so counts and shares are approximate.", "A shell's centre is the mean energy of the middle 80% of its filled states, over all its element's atoms, and its marks are the means around their 10% and 90% points. Its count includes its share of the bonds, so a formally empty shell has one too.", "Energies are from the Fermi level, and states are counted down to −12 eV, or −17 for Sc 3d and Al 3p. A shell may have gaps between its marks, so its centre is a mean and needn't be a level. Weight in a distant band can pull a mark far out, and the centre too.", "Densities of states are of both spins, and are converged to about 5%, except beside narrow peaks and in dips. Those at the Fermi level are averaged over about 0.1 eV, so beside a steep edge they take in its tail.", "The rest of the states lies in shells that aren't named, such as most elements' outer s, or in no orbital, as between the atoms. Most metals' empty p shells aren't projected on, so their neighbours' counts and shares take in part of that weight.", "The d shell of Sc is wide enough to take in part of the neighbours' states, so its weight in the filled states and at the Fermi level can be too high."], "structure": {"cell": {"a": 3.288, "c": 13.534}, "sites": [["Sc", "2g", 0, 0, 0.1094], ["Sc", "2g", 0, 0, 0.3695], ["Ni", "1c", 0.5, 0.5, 0], ["Al", "1d", 0.5, 0.5, 0.5], ["Al", "2h", 0.5, 0.5, 0.2399]], "relaxed_in": "r²SCAN", "starting_structure": "a calculated one from the Alexandria database"}, "values": {"filled_shells": {"Sc 3d": {"electrons_per_atom": 2.0, "centre_eV": -1.94, "lower_mark_eV": -4.5, "upper_mark_eV": -0.4}, "Ni 3d": {"electrons_per_atom": 8.8, "centre_eV": -2.12, "lower_mark_eV": -2.8, "upper_mark_eV": -1.2}, "Al 3p": {"electrons_per_atom": 2.4, "centre_eV": -2.66, "lower_mark_eV": -5.8, "upper_mark_eV": -0.9}}, "states_at_the_fermi_level_per_eV_per_atom": 0.4, "mean_states_per_eV_per_atom_in_ranges_from_the_fermi_level": {"−1.5 to 0 eV": 0.54, "−0.3 to 0 eV": 0.43, "0 to 0.3 eV": 0.46, "0 to 1.5 eV": 0.96}, "shares_at_the_fermi_level_percent": {"Sc 3d": 58, "Al 3p": 15, "Ni 3d": 14, "the rest": 13}, "states_at_the_fermi_level_per_eV_per_atom_of_its_element": {"Sc 3d": 0.47, "Ni 3d": 0.46, "Al 3p": 0.16}}, "ground_state": {"method": "r²SCAN", "program": "our DFT code", "energy_above_hull_meV_per_atom": 54, "magnetic_order": "none"}, "notes_on_the_results": {"notes": ["Within 1.5 eV of the Fermi level the density of states, per eV and atom and averaged over about 0.1 eV, is highest (1.24) at +0.75 eV. Within 1.5 eV of the Fermi level it is lowest (0.40) at the Fermi level."]}, "run_times": {"this_property": ["Our DFT code, r²SCAN single point with density of states (8 atoms, 363 k-points, 2,000-point k-mesh for the density of states): 9 s on 16 vCPUs (AMD EPYC)."]}}